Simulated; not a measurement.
{"formula": "NiRh2F12", "space_group": "P-1", "property": "magnetic ground state among collinear orders", "method": {"name": "r²SCAN+U+rVV10 (U = 2.4 eV on Ni)", "program": "dft", "known_error": "On oxides and halides with a U in our tests, it told rightly whether a magnet has a net moment or is an antiferromagnet in 158 of 184, missed measured ordered moments by 0.3 μB on average, and gave an order to 10 of 11 that really have none. Its competing phases and elements may have used one too. Put on one zero, their energies agreed within 0.13 meV per atom in nine of ten, but about one magnetic run in fifty ended in another state."}, "notes": ["The moments are spins alone, and a site's is that within a sphere whose radius is about 0.4 of its atom's shortest bond. That holds only a third to three quarters of a 4d or 5d ion's spin.", "A label such as F1 counts that element's sites, in the structure's order."], "caution": "Some of these results are doubtful; see the notes after them.", "structure": {"cell": {"a": 4.853, "b": 5.304, "c": 8.313, "alpha": 74.29, "beta": 89.48, "gamma": 62.58}, "sites": [["Ni", "1a", 0, 0, 0], ["Rh", "2i", 0.2548, 0.5031, 0.7428], ["F", "2i", 0.0198, 0.2596, 0.1259], ["F", "2i", 0.0341, 0.2587, 0.4409], ["F", "2i", 0.0637, 0.2455, 0.7931], ["F", "2i", 0.4518, 0.7343, 0.7026], ["F", "2i", 0.4648, 0.7445, 0.0526], ["F", "2i", 0.4678, 0.7435, 0.3664]], "relaxed_in": "r²SCAN+U+rVV10 (U = 2.4 eV on Ni)", "starting_structure": "a guess, made by putting other elements into another crystal's structure, and relaxing or resizing it with learned potentials"}, "values": {"magnetic_order": "antiferromagnetic", "kind_of_order_is_decided_in_this_method": true, "net_moment_μB_per_formula_unit": 0.0, "site_moments_μB": {"Ni": [1.74, -1.74], "Rh": [0.93, -0.93], "F1": [0.07, -0.07], "F2": [0.21, -0.21], "F3": [0.07, -0.07], "F4": [0.14, -0.14], "F5": [0.04, -0.04], "F6": [0.16, -0.16]}, "list_of_orders": [{"order": "the ground state's order (spins opposed in 1/3 of the Ni–Rh pairs at 3.62 Å, none of the Rh–Rh pairs at 4.67 Å and all at 4.77 Å)", "energy_meV_per_magnetic_atom": -9.9}, {"order": "spins opposed in 1/3 of the Ni–Rh pairs at 3.62 Å, all of the Rh–Rh pairs at 4.67 Å and none at 4.77 Å", "energy_meV_per_magnetic_atom": -7.0}, {"order": "spins opposed in 2/3 of the Ni–Rh pairs at 3.62 Å, none of the Rh–Rh pairs at 4.67 Å and none at 4.77 Å", "energy_meV_per_magnetic_atom": -6.9}, {"order": "Ni opposed to Rh (spins opposed in all of the Ni–Rh pairs at 3.62 Å, none of the Rh–Rh pairs at 4.67 Å and none at 4.77 Å)", "energy_meV_per_magnetic_atom": -3.6}, {"order": "parallel spins", "energy_meV_per_magnetic_atom": 0}]}, "ground_state": {"method": "r²SCAN+U+rVV10", "program": "dft", "energy_above_hull_meV_per_atom": 0}, "notes_on_the_results": {"notes": ["By their coarse meshes of k-points, the list's energies can be several meV off.", "Spins are opposed in all of the Ni–Rh pairs at 3.60 Å and in none at 3.62 Å. The spins form alternating (101) layers, 3.6 Å apart.", "This is the lowest state found from 18 collinear starts. The list's distances and energies, per Ni or Rh atom, are from rougher runs with fewer k-points, on the structure relaxed from parallel spins. With the two compared states relaxed and with the full k-points, this state lies 10.9 meV per Ni or Rh atom below parallel spins. The list leaves out further states, from −6.1 up.", "The electrons with a U may settle in several states, and this is the lowest that a search found in this cell.", "The crystal has moments on Rh, which has no U, and in our tests on such compounds the gap in r²SCAN+U+rVV10 was typically a third of HSE06's.", "The ground state leaves out spin–orbit coupling, which is strong on Rh, and can change or remove the moments, and with them the order and any gap."]}}